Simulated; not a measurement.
{"step": "Ni(iPr-dad)* → Ni(CH3CH(CH2)NCHCHNCH(CH3)CH3)* + H*", "abbreviations": {"iPr-dad": "1,4-diisopropyl-1,4-diazabutadiene, C8H16N2"}, "face": "NiAl(100)", "about": "Part of a network of reactions for the thermal atomic layer deposition of NiAl on itself. The slab was cut from the crystal at rev-vdW-DF2's lattice (a = 2.881 Å), and is 8.6 Å thick, with its lowest 57% of atoms held and Al outermost. In rev-vdW-DF2 its surface energy is 26% above that of the lowest face that was tried, (110), at chemical potentials midway between those of the film's equilibria with its two neighbouring solids. In rev-vdW-DF2's tests of this slab with Cl, CO and an adatom, a finer k-mesh than the energies' moved an energy of adsorption by up to 0.02 eV (1.4%), a wider cell (where the site was the same) by 0.007 eV (0.4%), and more held layers by 0.03 eV (1.9%), where the percentages are of those energies' mean size.", "method": "Plane-wave PAW DFT in our DFT code. rev-vdW-DF2 made the structures and vibrations, from starts that learned potentials proposed, and r²SCAN+rVV10, optB88-vdW and RPBE are single points on those structures. optB88-vdW is close kin to rev-vdW-DF2, so their agreement shows little, and RPBE has no dispersion, so it binds large fragments too weakly. A star marks what is adsorbed. Each fragment is alone in its cell on a clean face, where a film that grows is crowded and rough. Energies are electronic, with no zero-point energy unless they say so. The slab is Al72Ni54, with its lowest 72 atoms held, in a cell of 1.49 nm² by 27.5 Å, with a dipole correction. Its k-mesh is 2×2 shifted for structures and 3×3 shifted for energies, which are extrapolated from a Gaussian smearing of 0.2 eV. Each energy had a search for lower electronic states. rev-vdW-DF2's also tested for a magnet, and the other methods have spin only where it found one. Wavenumbers are with the slab held still, so by the reduced mass the stretch of a bond to one of its atoms is too low, by up to about half where that atom is much the lighter. Reactants and products are each at their lowest found, and apart, from runs that aren't among those timed here. Atoms count as bonded within 1.22 times the sum of their covalent radii plus 0.1 Å, and hollows of different stacking aren't told apart.", "search": "The learned potential PET-MAD began 18 scans and 40 guesses with the bonds half made, and refined the lowest, which it also tried at 24 other places. Another learned potential climbed from 32 copies of the lowest tops. DFT tried 3 of the lowest paths, and a lower one may exist. Moves between sites and conformers are taken to be faster than the step. One calculator jumped between all these structures, which is the likely cause of any warning on its trajectory's energy.", "known_errors": ["Against 15 barriers of small molecules on Ru, Rh, Ir and NiAl, derived from measurements (three are those of functionals that match molecular beams, one of them RPBE), the mean absolute error was 0.41 eV (46% of the mean size) in rev-vdW-DF2, 0.50 (55%) in r²SCAN+rVV10, 0.35 (39%) in optB88-vdW and 0.16 (18%) in RPBE. On average rev-vdW-DF2 put the 7 from the gas 0.56 eV (77%) too low, the 5 splittings on the surface 0.29 eV (31%) too low and the 3 recombinations 0.28 eV (22%) too high. In rev-vdW-DF2, 29 differences between them of over 0.2 eV (0.87 on average) were 58% off, and 86% had the right sign. So rev-vdW-DF2 missed our pass mark (0.2 eV and 25%, with differences under 50% off and 85% right in sign). RPBE met it. Trends between faces are barely tested. No measured case had a halogen, a precursor or a large ligand, or was on Mo or a silicide.", "In all 26 whole reactions that were checked against tabulated enthalpies (of metal halides, carbonyls and RuO₄), all four methods put the way from the gaseous precursor to the film too far uphill, by a mean 1.6 to 1.9 eV a molecule (47% to 57% of the mean size). Their spread doesn't show this error, and how it's shared among the steps is unknown.", "A random 162 steps were searched again on PET-MAD alone, about three times as hard and from another seed. In rev-vdW-DF2 its top was over 0.1 eV lower (about 14% of a typical barrier) in 24, and that much higher in 11. Only 10 of the lower ones were converged saddles that lead to the products, and those were at most 0.5 eV lower.", "As a test of the program alone, VASP made r²SCAN+rVV10 single points on the same structures for 1099 steps of smaller fragments without spin. Its barriers differed from our DFT code's by a mean 0.004 eV (0.6% of their mean size), and by at most 0.03."], "outcome": "The top is a saddle that was converged on DFT's forces, with a negative curvature along its mode. DFT relaxations from its two sides gave the structures before and after it. Those could stop at 0.05 eV/Å, so either may be a shelf and no true minimum.", "top_above_the_reactants_eV": {"rev-vdW-DF2": 1.26, "r²SCAN+rVV10": 1.24, "optB88-vdW": 1.31, "RPBE": 1.37, "range": "0.13 eV, 10% of their mean size (0.07 eV without RPBE)"}, "reaction_energy_eV": {"rev-vdW-DF2": -0.72, "r²SCAN+rVV10": -0.81, "optB88-vdW": -0.77, "RPBE": -0.48, "range": "0.33 eV, 47% of their mean size (0.09 eV without RPBE)", "signs": "agree"}, "rates": {"about": "By transition-state theory, at kT/h over the highest in free energy of the top and the two sides, with no tunnelling, diffusion or count of equivalent paths. Where two fragments meet, a constant is per site, and is to be multiplied by both coverages. The adsorbate's atoms vibrate harmonically on a rigid slab, with imaginary modes and those under 50 cm⁻¹ raised to that, which understates the entropy of what is loosely bound.", "°C": [200, 300, 400], "forward": {"rev-vdW-DF2_zero_point_change_to_the_top_eV": -0.19, "rev-vdW-DF2_prefactor_over_the_top_at_300_°C_per_s": "2.2e+12", "log10_rate_constant_per_s": {"rev-vdW-DF2": [0.9, 3.0, 4.4], "r²SCAN+rVV10": [1.2, 3.2, 4.6], "optB88-vdW": [0.4, 2.5, 4.0], "RPBE": [-0.3, 2.0, 3.6], "range": [1.5, 1.2, 1.0], "range_without_RPBE": [0.8, 0.7, 0.6]}}, "backward": {"rev-vdW-DF2_zero_point_change_to_the_top_eV": -0.04, "rev-vdW-DF2_prefactor_over_the_top_at_300_°C_per_s": "9.3e+12", "log10_rate_constant_per_s": {"rev-vdW-DF2": [-7.7, -4.1, -1.5], "r²SCAN+rVV10": [-8.5, -4.7, -2.0], "optB88-vdW": [-8.8, -5.0, -2.3], "RPBE": [-6.4, -3.0, -0.6], "range": [2.4, 2.0, 1.7], "range_without_RPBE": [1.1, 0.9, 0.8]}}}, "in_rev-vdW-DF2": {"apart": {"Ni(iPr-dad)*": "Ni to 4 Al and 1 Ni; N to 2 Al; C to 1 Al; N to 1 Al", "Ni(CH3CH(CH2)NCHCHNCH(CH3)CH3)*": "Ni to 4 Al and 1 Ni; C to 1 Al (×2); N to 1 Al; N to 2 Al", "H*": "H to 1 Al"}, "along_the_path": {"before": {"eV_against_the_top_on_the_structures_mesh": -1.21, "parting_C2–H4_Å": 1.1, "bonded": "Ni to 4 Al and 1 Ni; N to 1 Al (×2)"}, "top": {"eV_against_the_top_on_the_structures_mesh": 0.0, "parting_C2–H4_Å": 1.52, "bonded": "Ni to 4 Al and 1 Ni; C to 1 Al; H to 2 Al; N to 1 Al (×2)"}, "after": {"eV_against_the_top_on_the_structures_mesh": -1.68, "parting_C2–H4_Å": 3.16, "bonded": "Ni to 4 Al and 1 Ni; C to 1 Al; H to 1 Al; N to 1 Al (×2)"}}, "at_the_top": {"bonds_to_the_slab_Å": {"Ni1–Al(s)": [2.36, 2.37, 2.44, 2.44], "Ni1–Ni(s)": [2.73], "C2–Al(s)": [2.26], "H4–Al(s)": [1.87, 2.01], "N12–Al(s)": [1.95], "N17–Al(s)": [1.96]}, "own_bonds_Å": {"C2–C6": 1.54, "C6–C8": 1.53, "Ni1–N12": 2.05, "C6–N12": 1.49, "N12–C13": 1.42, "C13–C15": 1.35, "Ni1–N17": 2.05, "C15–N17": 1.42, "N17–C18": 1.5, "C18–C20": 1.53, "C18–C24": 1.53}, "bader_charge_e": -3.08, "bader_charges_e": {"Ni1": -0.95, "C2": -0.43, "C6": 0.33, "C8": 0.02, "N12": -1.3, "C13": 0.28, "C15": 0.29, "N17": -1.3, "C18": 0.33, "C20": 0.02, "C24": 0.01}, "work_function_eV": {"clean": 4.24, "with_it": 3.74}, "d_band_centre_of_the_bonded_atoms_when_clean_eV": -1.97, "largest_move_of_a_slab_atom_Å": 0.15, "wavenumbers_cm-1": "1363i 57 74 78 88 125 154 161 171 189 195 212 218 229 231 247 272 288 298 325 384 416 445 488 515 546 605 642 711 737 745 814 850 855 893 906 917 926 955 977 1004 1032 1078 1096 1107 1125 1133 1149 1190 1268 1300 1305 1327 1330 1339 1349 1353 1359 1421 1421 1428 1434 1436 1440 1450 1578 2865 2887 2914 2924 2926 2938 2949 2991 2992 3005 3008 3011 3017 3022 3051", "structure_Å": "Ni1 0.00 0.00 1.30; C2 3.98 1.65 2.29; H3 4.58 1.08 3.01; H4 4.86 0.82 1.37; H5 4.25 2.71 2.46; C6 2.48 1.41 2.54; H7 1.94 2.23 2.02; C8 2.12 1.51 4.02; H9 2.65 0.75 4.62; H10 1.04 1.36 4.16; H11 2.40 2.50 4.41; N12 1.95 0.16 1.93; C13 2.25 -1.04 2.63; H14 3.24 -1.15 3.08; C15 1.34 -2.03 2.70; H16 1.59 -2.97 3.20; N17 0.06 -1.89 2.09; C18 -1.07 -2.31 2.97; H19 -1.96 -2.28 2.32; C20 -1.28 -1.30 4.09; H21 -1.45 -0.29 3.68; H22 -0.39 -1.25 4.75; H23 -2.15 -1.58 4.71; C24 -0.93 -3.73 3.51; H25 -1.88 -4.05 3.97; H26 -0.69 -4.45 2.70; H27 -0.15 -3.81 4.28; Ni(s) 0.01 -0.12 -1.42; Al(s) -0.06 1.97 0.02; Al(s) -2.03 -0.01 0.07; Al(s) -0.03 -2.15 0.15; Al(s) 2.06 -0.05 0.00; Al(s) 4.13 1.91 0.05; Al(s) 6.07 -0.11 0.06"}}, "notes": ["Whatever has over nine atoms other than H is in a wider cell than the rest. Each energy is taken against its own cell's clean slab."], "run_times": ["a search for a fragment's poses with the learned potential PET-MAD (153 atoms): 1,223 s on 16 vCPUs (AMD EPYC).", "a search for a step's saddles with the learned potential PET-MAD (153 atoms): 1,509 s on 16 vCPUs (Intel Xeon).", "rev-vdW-DF2 search for a saddle and its ends in our DFT code, with the learned potential PET-MAD choosing the steps, 2 runs (153 atoms): 1,882 to 1,920 s each on 16 vCPUs (Intel Xeon).", "rev-vdW-DF2 relaxation of a slab in our DFT code (126 atoms): 69 s on 16 vCPUs (Intel Xeon).", "rev-vdW-DF2 single point on a slab in our DFT code, with a search for lower electronic states, 3 runs (126 to 153 atoms): 41 to 757 s each on 16 vCPUs (AMD EPYC).", "r²SCAN+rVV10 single point on a slab in our DFT code, with a search for lower electronic states, 2 runs (126 to 153 atoms): 311 to 875 s each on 16 vCPUs (Intel Xeon).", "optB88-vdW single point on a slab in our DFT code, with a search for lower electronic states, 2 runs (126 to 153 atoms): 144 to 259 s each on 16 vCPUs (Intel Xeon).", "RPBE single point on a slab in our DFT code, with a search for lower electronic states, 2 runs (126 to 153 atoms): 66 to 196 s each on 16 vCPUs (AMD EPYC, Intel Xeon).", "searches for saddles and their ends with a learned potential, and not DFT (153 atoms): 18 s on one shared H100.", "rev-vdW-DF2 force constants of an adsorbate by finite differences in our DFT code, 5 runs (153 atoms): 859 to 1,631 s each on 16 vCPUs (AMD EPYC, Intel Xeon)."]}